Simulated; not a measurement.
{"formula": "CaRh4Sb12", "space_group": "Im-3", "property": "plasma frequency and Fermi velocity", "method": {"name": "r²SCAN", "program": "The DFT code and BoltzTraP2 26.3.1", "known_error": "In our tests on 28 metals, its plasma frequencies missed the measured ones by 13% in the median and were mostly too high, most of all in the magnets Fe and FeSn, at 1.7 and 2.6 times the measured."}, "notes": ["BoltzTraP2 interpolated the bands from 1471 irreducible k-points. The sums over the Fermi surface are at 300 K, without spin–orbit coupling. The plasma frequency is Drude's, unscreened. All electrons are taken to have one mean free path λ, which isn't calculated. Correlations that make electrons heavier are left out."], "structure": {"cell": {"a": 9.382}, "sites": [["Ca", "2a", 0, 0, 0], ["Rh", "8c", 0.25, 0.25, 0.25], ["Sb", "24g", 0, 0.155, 0.3386]], "relaxed_in": "r²SCAN", "starting_structure": "a calculated one from the Alexandria database"}, "values": {"plasma_frequency_eV": 1.74, "rms_fermi_velocity_1e5_m_per_s": 2.78, "resistivity_times_mean_free_path_1e-16_ohm_m2": 50.0}, "ground_state": {"method": "r²SCAN", "program": "dft", "energy_above_hull_meV_per_atom": 53, "magnetic_order": "none"}, "notes_on_the_results": {"notes": ["On their own k-mesh, these sums have 0.36 states per eV and atom at the Fermi level."]}, "run_times": {"this_property": ["r²SCAN single point with band energies, 12 runs (17 atoms, 5×5×5 k-mesh): from 9 s (bands at 18 k-points) to 1.7 min (bands at 533 k-points) on 16 vCPUs, summing to 11 min.", "BoltzTraP2, band interpolation and Boltzmann transport, 6 runs (17 atoms, 7 bands): from 2 s (18 irreducible k-points) to 21 s (1,471 irreducible k-points) on 4 vCPUs (AMD EPYC), summing to 34 s.", "Together these used 2.8 vCPU-hours."]}}